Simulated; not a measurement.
{"formula": "NaFeP2O6F2", "space_group": "P2_1/c", "property": "refractive index and optical absorption", "method": {"name": "r²SCAN+U by independent particles, moved to HSE06's gap, without excitons, local fields, phonons or spin–orbit coupling", "program": "dft", "known_error": "We have no test on magnets, and in our tests on 54 other crystals with direct gaps over 1.2 eV, it missed the refractive index measured below the gap by 3% on average."}, "notes": ["In a magnet one shift for all transitions is crude, and those within an ion's own shell, which colour many such crystals, are missing.", "The onsets share the error of HSE06's gap. In our tests on 44 magnetic insulators of 3d metals, HSE06 missed the measured gap, mostly an edge of absorption, by 0.7 eV on average, and was usually too wide.", "The remaining notes are on the crystal's structure and ground state.", "In our tests on oxides, the gap in r²SCAN with a U missed measured ones by 0.5 eV on average, and was about as often too wide as too narrow.", "r²SCAN+U can choose the wrong magnetic order, or give one to a crystal that really has none."], "structure": {"cell": {"a": 6.473, "b": 14.155, "c": 6.507, "beta": 95.61}, "sites": [["Na", "4e", 0.1874, 0.0788, 0.0048], ["Fe", "4e", 0.2306, 0.6077, 0.8605], ["P", "4e", 0.2545, 0.1068, 0.5228], ["P", "4e", 0.2726, 0.6541, 0.3648], ["O", "4e", 0.0836, 0.1001, 0.6649], ["O", "4e", 0.1903, 0.596, 0.5366], ["O", "4e", 0.1997, 0.7456, 0.8537], ["O", "4e", 0.2408, 0.0348, 0.349], ["O", "4e", 0.2472, 0.6004, 0.1643], ["O", "4e", 0.4638, 0.1146, 0.6457], ["F", "4e", 0.2173, 0.2025, 0.403], ["F", "4e", 0.4856, 0.1596, 0.0763]], "relaxed_in": "r²SCAN+U (U = 2.5 eV on Fe)", "starting_structure": "a calculated one from the Materials Project"}, "values": {"refractive_index_at_long_wavelengths": 1.62, "electronic_permittivity": 2.64, "refractive_index_at_589_nm": 1.65, "refractive_index_at_589_nm_by_polarisation": {"at 44° from a": 1.65, "along b": 1.65, "at 38° from c": 1.66}, "birefringence_at_long_wavelengths": 0.013, "birefringence_at_589_nm": 0.015, "abbe_number": 28, "onset_of_direct_absorption_at_1_per_μm_eV": 4.16, "onset_above_band_gap_eV": 0.07, "onset_of_direct_absorption_at_10_per_μm_eV": 4.39, "direct_absorption_at_589_nm_per_μm": 0, "efficiency_of_an_ideal_solar_cell_0.5_μm_thick_by_direct_absorption_percent": 0.0}, "ground_state": {"method": "r²SCAN+U", "program": "dft", "energy_above_hull_meV_per_atom": 0, "magnetic_order": "antiferromagnetic"}, "notes_on_the_results": {"notes": ["Every transition is moved up by 1.15 eV, which makes the least direct gap 4.09 eV, as in HSE06. That is also its band gap, to within 0.02 eV.", "The transition across r²SCAN+U's least direct gap is forbidden or nearly so: its Kane energy 2|p|²/m is under 0.01 eV. The first transition at that point whose mean Kane energy is 1 eV or more lies 1.22 eV higher.", "The polarisations' onsets lie close together: their spread, from where one reaches 1 per μm to where all do, is 0.07 eV.", "Up to 11 eV, the mean ε₂, smoothed by 0.1 eV, has peaks of 1.9 at 5.2 eV, 0.88 at 6.6 eV and 0.37 at 8.1 eV."]}, "run_times": {"this_property": ["HSE06 single point with band energies (96 atoms, 4 k-points, bands at 1 k-point, spin-polarised): 1.7 min on 32 vCPUs (AMD EPYC).", "r²SCAN+U single point with independent-particle optics (96 atoms, 36 k-points, 18-point k-mesh for the optics, 643 bands, k·p interpolation between the k-points, spin-polarised): 8.8 min on 16 vCPUs (AMD EPYC).", "r²SCAN+U single point with independent-particle optics (96 atoms, 36 k-points, 1 k-point for the optics, 183 empty bands, spin-polarised): 15 min on 16 vCPUs (AMD EPYC).", "Together these used 7.4 vCPU-hours."]}}